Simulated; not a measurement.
{"formula": "Ca2Ru7B8", "space_group": "P4_2/m", "property": "relaxed structure and formation energy", "method": {"name": "r²SCAN", "program": "dft", "known_error": "On alloys and other crystals with few anions or none in our tests, it missed measured formation enthalpies by 0.05 eV per atom and volumes by 1.5% on average. Its competing phases and elements may have used any of our builds. Put on one zero, their energies agreed within 0.13 meV per atom in nine of ten, but about one magnetic run in fifty ended in another state."}, "notes": ["A learned potential took the relaxation's first steps, and DFT finished it. No distortion of lower symmetry was looked for, except any that an order of spins or orbitals brings, so the crystal may be unstable against one.", "The hull is built from a list of measured and predicted phases of these elements, in the same method. Most of those were relaxed by a learned potential and then loosely by DFT, which in a few left the potential's cell as it was.", "In our tests the cohesive energies of 22 transition metals missed by 0.4 eV per atom on average, and a compound carries its elements' errors in proportion.", "The states at the Fermi level are averaged over about 0.1 eV.", "A label such as Ru1 counts that element's sites, in the structure's order.", "The formation energy is relative to fcc Ca, hcp Ru and α-rhombohedral B.", "Our list of phases has no other structure of this formula, so none was compared."], "values": {"formation_energy_eV_per_atom": -0.455, "energy_above_hull_meV_per_atom": 0, "cohesive_energy_eV_per_atom": 6.21, "band_gap_eV": 0.0, "states_at_fermi_level_per_eV_per_atom": 0.29, "unenhanced_sommerfeld_coefficient_mJ_per_K2_per_mol_of_atoms": 0.67, "density_g_per_cm3": 7.06, "volume_Å3_per_atom": 12.09, "magnetic_order": "none", "dimensions_of_bonding": 3, "is_polar": false, "nearest_neighbours_Å": {"B–B": 1.77, "Ru–B": 2.04, "Ca–Ru": 3.06}, "neighbours": {"Ca": "11 Ru at 3.06 to 3.42 Å, 10 B at 3.07 to 3.34 Å and 2 Ca at 3.32 and 3.71 Å", "Ru1": "4 B at 2.04 Å, 4 Ru at 2.84 Å and 4 Ca at 3.12 Å", "Ru2": "6 B (2 at 2.13, 2 at 2.18 and 2 at 2.23 Å), 5 Ru (2 at 2.82, 2 at 2.95 and 1 at 2.97 Å) and 3 Ca (1 at 3.08, 1 at 3.33 and 1 at 3.41 Å)", "Ru3": "6 B at 2.11 to 2.36 Å, 6 Ru at 2.82 to 2.96 Å and 3 Ca (1 at 3.06, 1 at 3.38 and 1 at 3.42 Å)", "B1": "1 B at 1.83 Å, 6 Ru (4 at 2.18 and 2 at 2.23 Å) and 2 Ca at 3.30 Å", "B2": "3 B (1 at 1.77 and 2 at 1.78 Å), 4 Ru (2 at 2.13 and 2 at 2.15 Å) and 2 Ca at 3.13 Å", "B3": "1 B at 1.78 Å, 5 Ru at 2.04 to 2.36 Å and 3 Ca (1 at 3.07, 1 at 3.17 and 1 at 3.34 Å)"}, "lowest_mixture_of_other_formulas": [{"formula": "CaRu4B4", "space_group": "P4_2/n", "share_of_atoms": 0.89, "formation_energy_eV_per_atom": -0.412, "structure_is_from": "Alexandria"}, {"formula": "CaB6", "space_group": "Pm-3m", "share_of_atoms": 0.056, "formation_energy_eV_per_atom": -0.477, "structure_is_from": "the Materials Project"}, {"formula": "Ca2Ru3B5", "space_group": "C2", "share_of_atoms": 0.053, "formation_energy_eV_per_atom": -0.466, "structure_is_by_analogy": true}], "energy_above_that_mixture_meV_per_atom": -36}, "structure": {"cell": {"a": 6.401, "c": 10.034}, "sites": [["Ca", "4j", 0.1139, 0.2666, 0], ["Ru", "2e", 0, 0, 0.25], ["Ru", "4j", 0.4059, 0.7117, 0], ["Ru", "8k", 0.2049, 0.6064, 0.2559], ["B", "4h", 0.5, 0.5, 0.159], ["B", "4i", 0, 0.5, 0.4116], ["B", "8k", 0.1021, 0.2729, 0.3324]], "relaxed_in": "r²SCAN", "before_relaxation": {"source": "a guess, made by putting other elements into another crystal's structure, and relaxing or resizing it with learned potentials", "space_group": "P4_2/m", "cell": {"a": 6.395, "c": 10.028}, "sites": [["Ca", "4j", 0.113, 0.2672, 0], ["Ru", "2e", 0, 0, 0.25], ["Ru", "4j", 0.4052, 0.7116, 0], ["Ru", "8k", 0.2049, 0.6067, 0.2561], ["B", "4h", 0.5, 0.5, 0.1586], ["B", "4i", 0, 0.5, 0.4113], ["B", "8k", 0.1018, 0.2712, 0.3333]]}}, "notes_on_the_results": {"notes": ["The relaxed crystal is itself among the listed phases, one built by analogy with a form of Sr₂Ru₇B₈.", "No lower state came from starting with parallel spins."]}, "run_times": {"relaxation_and_ground_state": ["The learned potential PET-MAD, first guess at the structure, which DFT may not use (34 atoms): 11 s on 4 vCPUs (Intel Xeon).", "r²SCAN single point, 5 runs (34 atoms): from 9 s (36 k-points, spin-polarised) to 31 s (96 k-points, spin-polarised, light settings) on 16 vCPUs, summing to 88 s.", "r²SCAN relaxation (34 atoms, 96 k-points, 6 steps): 13 s on 16 vCPUs (AMD EPYC).", "r²SCAN single point with band energies (34 atoms, 108 k-points, bands at 95 k-points): 32 s on 16 vCPUs (Intel Xeon).", "Together these used 36 vCPU-minutes."]}}